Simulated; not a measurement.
{"formula": "Cu2CdSnS4", "space_group": "I-42m", "property": "point defect", "of": {"defect": "Cu vacancy"}, "method": {"name": "r²SCAN supercell at one k-point, searched from several starting structures in PBEsol, corrected for its size, and set against HSE06's band edges, with the energies of the states that are stable or nearly so from a larger supercell of 128 atoms", "program": "VASP 6.6.1, with our DFT code for the band edges and the permittivity, and pydefect 0.10.1 for the correction", "known_error": "This sort of defect wasn't checked systematically, but donors' levels deeper than 0.1 eV were 0.4 eV from measured ones on average, and anion vacancies' 0.6 eV; formation energies were 0.5 eV off for Schottky and Frenkel pairs, nearly all in halides, and a like calculation of neutral oxygen vacancies was 0.8 eV off; those tests had no larger supercell."}, "notes": ["The remaining notes are on the crystal's structure and ground state.", "r²SCAN puts Cu's and Ag's filled d levels too high, so such a compound's gap is typically 0.6 to 1.1 eV too narrow, and can close."], "caution": "Some of these results are doubtful; see the notes after them.", "values": {"host_band_gap_eV": 1.06, "stable_charges": [0, -1], "transition_levels": [{"charges": "0/-1", "above_valence_band_eV": 0.06, "below_conduction_band_eV": 1.0, "kind": "shallow acceptor"}], "formation_energy_with_fermi_level_at_valence_band_top_eV": {"0": 1.05, "-1": 1.11}, "formation_energy_with_fermi_level_in_mid_gap_eV": 0.58, "growth_for_these_energies": {"favours_the_defect": "most", "chemical_potentials_from_elements_at_0_K_eV": {"Cu": -0.29}, "in_equilibrium_with": ["the phases into which the crystal would decompose, in its place", "solid CdS from the Materials Project", "solid Cu₃SnS₄ from Alexandria", "solid Cu₂CdSn₃S₈ from the Materials Project"]}, "opposite_growth": {"chemical_potentials_from_elements_at_0_K_eV": {"Cu": 0.0}, "in_equilibrium_with": ["the phases into which the crystal would decompose, in its place", "elemental Cu"], "adds_to_formation_energy_eV": 0.29}}, "structure": {"cell": {"a": 5.582, "c": 10.882}, "sites": [["Cu", "4d", 0, 0.5, 0.25], ["Cd", "2a", 0, 0, 0], ["Sn", "2b", 0, 0, 0.5], ["S", "8i", 0.2416, 0.2416, 0.3603]], "relaxed_in": "r²SCAN", "starting_structure": "a calculated one from the Materials Project"}, "ground_state": {"method": "r²SCAN", "program": "our DFT code", "energy_above_hull_meV_per_atom": 6, "magnetic_order": "none"}, "notes_on_the_results": {"notes": ["Charges from +1 to −1 were calculated, in a supercell of 48 atoms whose images lie 10.4 Å apart. There, at one mean-value k-point, away from Γ, VASP relaxed six defect structures with PBEsol, and then, with r²SCAN, the best at each charge that the defect held. A relaxation stops, often at its first step in the second functional, once it is predicted to gain under 4 meV more in the first or 8 meV in the second, and that gain is counted. One that runs out of steps may have up to 50 meV left. The size correction (after Kumagai and Oba) uses a static permittivity of 11.6 to 11.7 by axis, from our DFT code's perturbation theory with r²SCAN. That functional gives this crystal a direct gap of only 0.29 eV, so the permittivity is a rough one, from a coarse k-mesh that avoids the points of high symmetry.", "Aligned by the mean electrostatic potential, HSE06's valence-band top lies 0.64 eV below r²SCAN's, and its conduction-band bottom 0.13 eV above r²SCAN's, whose gap is 0.30 eV with the supercell's settings. These values leave out spin–orbit coupling, which narrows the ground state's gap by 0.03 eV. Unless it is said below, a deep level stays put while those edges move, so its depth changes by that edge's shift.", "With r²SCAN, VASP also relaxed the states that are stable or nearly so in a larger supercell, of 128 atoms whose images lie 15.6 Å apart, and corrected them likewise. That changed their energies by +0.01 eV at −1. The results include those changes, while the structures and any other state's energy are the first cell's. Counting from the valence-band top, the first cell alone gave (0/−1) shallow, about 0.06 eV from the valence-band top by a hydrogen-like model.", "The level (0/−1) is shallow: no deeper state of its hole was found by a search that began in PBEsol, and a hydrogen-like model with a calculated band mass of 0.6 free-electron masses binds it by roughly 0.06 eV.", "At a charge of −1, its 4 nearest S (at first 2.31 Å away) move by under 0.05 Å on average.", "These energies put the crystal 6 meV per atom above its competing phases of other formulas, which is within the functional's error, so it is taken as level with them, which narrows the chemical potentials' range or fixes them."]}, "run_times": {"this_property": ["Our DFT code, HSE06 single point with band energies (8 atoms, 5×5×5 k-mesh, bands at 2 k-points): 56 s on 16 vCPUs (AMD EPYC).", "Our DFT code, r²SCAN single point with band energies (8 atoms, 147 k-points, bands at 4 k-points): 10 s on 4 vCPUs (AMD EPYC).", "Our DFT code, r²SCAN DFPT permittivity and Born charges with their ground state (8 atoms, 75 k-points): 9.0 min on 4 vCPUs (AMD EPYC).", "Our DFT code, r²SCAN DFPT Γ-point phonons with their ground state (8 atoms, 75 k-points): 8.0 min on 16 vCPUs (AMD EPYC).", "pydefect, finite-size charge corrections, 6 runs: 2 to 3 s each on 4 vCPUs (AMD EPYC), summing to 13 s.", "Its runs, timed or not, include those on the perfect crystal, and any on an element, but not those behind its hull of competing phases."]}}